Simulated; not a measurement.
{"formula": "MgAg8", "space_group": "I4/mmm", "property": "electric field gradients and quadrupole couplings", "method": {"name": "r²SCAN", "program": "dft", "known_error": "In our tests on 74 crystals, 83 quadrupole couplings of various elements lay typically 10% from the measured ones, and within 25% four times in five, though small ones can be far off."}, "notes": ["The gradients are for atoms at rest. Vzz is the tensor's principal value of largest size. A coupling is the size of eQVzz/h, for the isotope's tabulated quadrupole moment Q (Stone, IAEA, INDC(NDS)-0833, 2021). A site's number counts its element's sites in the structure's order."], "caution": "Some of these results are doubtful; see the notes after them.", "structure": {"cell": {"a": 8.699, "c": 4.128}, "sites": [["Mg", "2a", 0, 0, 0], ["Ag", "8h", 0.3335, 0.3335, 0], ["Ag", "8i", 0.333, 0, 0]], "relaxed_in": "r²SCAN", "starting_structure": "a calculated one from the Alexandria database"}, "values": {"sites": {"Mg": {"Vzz_1e21_V_per_m2": -0.11, "asymmetry": 0.0, "Vzz_axis": "along c", "isotope": "25Mg", "quadrupole_coupling_size_MHz": 0.547, "highest_NQR_line_MHz": 0.164}, "Ag1": {"Vzz_1e21_V_per_m2": -1.86, "asymmetry": 0.46}, "Ag2": {"Vzz_1e21_V_per_m2": 2.22, "asymmetry": 0.0}}}, "ground_state": {"method": "r²SCAN", "program": "dft", "energy_above_hull_meV_per_atom": 4, "magnetic_order": "none"}, "notes_on_the_results": {"notes": ["At Mg, a coarser mesh of k-points changes the gradient by 11%.", "At Ag1 and Ag2, a coarser mesh of k-points may change the gradient by up to a quarter, or by 0.04 × 10²¹ V/m² where it is small."]}, "run_times": {"this_property": ["r²SCAN single point with electric field gradients (9 atoms, 2,560 k-points): 14 s on 16 vCPUs (AMD EPYC).", "r²SCAN single point with electric field gradients (9 atoms, 1,296 k-points): 26 s on 4 vCPUs (AMD EPYC).", "Together these used 5.5 vCPU-minutes."]}}